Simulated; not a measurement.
{"formula": "Ag2HgS2", "space_group": "P2_1/c", "property": "large polarons", "method": {"name": "r²SCAN, by Fröhlich's model and Feynman's solution of it, from the band masses, the Born charges and the vibrations at Γ", "program": "dft", "known_error": "In our tests on six simple semiconductors and halides, the electrons' coupling lay within 20% of the value that follows from measurements in five (listed by Devreese, arXiv:cond-mat/0004497) and was half of it in CuCl (whose measured phonon we took from memory), and holes, edges of d or f bands and compounds of Pb, Bi or Po weren't tested."}, "notes": ["Spin–orbit coupling is left out. Where the edge is made of the p, d or f levels of Hg, it can change a mass severalfold, and the other values change with the mass.", "Masses are in electron masses, at the polar phonons' energy from each band edge, and α is the Fröhlich coupling. The model leaves out short-range forces, which can trap a carrier whatever its α.", "Here k is in the reciprocal vectors of the cell that is given.", "The remaining notes are on the crystal's structure and ground state.", "A real form can lie above another if it is made at high pressure or temperature. DFT can also misrank two forms, as r²SCAN puts rutile above anatase, and hcp Co above bcc.", "r²SCAN puts Cu's and Ag's filled d levels too high, so such a compound's gap is typically 0.6 to 1.1 eV too narrow, and can close."], "caution": "Some of these results are doubtful; see the notes after them.", "structure": {"cell": {"a": 4.127, "b": 7.927, "c": 6.726, "beta": 109.39}, "sites": [["Ag", "4e", 0.3813, 0.1489, 0.5959], ["Hg", "2a", 0, 0, 0], ["S", "4e", 0.1903, 0.6264, 0.2353]], "relaxed_in": "r²SCAN", "starting_structure": "a measured one from the Crystallography Open Database"}, "values": {"electron_frohlich_coupling": null, "electron_polaron_binding_meV": null, "electron_polaron_mass_m_e": null, "hole_frohlich_coupling": null, "hole_polaron_binding_meV": null, "hole_polaron_mass_m_e": null, "mean_longitudinal_polar_phonon_meV": null}, "ground_state": {"method": "r²SCAN", "program": "dft", "energy_above_hull_meV_per_atom": 12, "magnetic_order": "none"}, "notes_on_the_results": {"notes": ["A polar vibration is so soft that the coupling depends on small errors in the forces. The lowest polar one lies at 24 cm⁻¹, and its kinetic energy is 58% Ag and 38% Hg.", "ε∞ is 9.05 and ε₀ is 15.9, and 1/ε∞ − 1/ε₀, as a mean over directions, is 0.0475. The longitudinal polar modes that screen most lie between 6 and 41 meV. One mean stands for them only roughly. Of all this, only ε∞ counts as a value.", "Electrons, at Γ: the conductivity mass is 0.17, and α uses ⟨√m⟩² = 0.18. Summed over the polar modes, α is 0.64, and with a mean phonon of 16 meV the length √(ħ/2mω) is 37.1 Å. The polaron is bound by 10.0 meV, and its mass is 0.19. None of these numbers for the electrons counts as a value, since they rest on that soft vibration.", "Holes, at a point near k = (0, 0, 0.06): the conductivity mass is 0.98, and α uses ⟨√m⟩² = 1.2. Summed over the polar modes, α is 1.65, and with a mean phonon of 16 meV the length √(ħ/2mω) is 14.0 Å. The polaron is bound by 26.6 meV, and its mass is 1.5. With the band's anisotropy, the coupling is taken to add to the polaron's mass as α = 2.08 would in a round band. By direction and band, the masses run from about 0.51 to 4.6 or more, so one mass stands for them only roughly. Another valley, 0.08 eV further from the gap, is left out. None of these numbers for the holes counts as a value, since they rest on that soft vibration.", "With so narrow a calculated gap, ε∞ and a light band's mass can be far off, and the polarons' values with them.", "The remaining notes are on the crystal's structure and ground state.", "The crystal lies 12 meV per atom above another structure of this formula, one from Alexandria in space group C2/m."]}, "run_times": {"this_property": ["r²SCAN DFPT Γ-point phonons, permittivity and Born charges with their ground state (10 atoms, 108 k-points, 864-point k-mesh for the field's response in a reduced basis): 6.5 min on 16 vCPUs (AMD EPYC).", "r²SCAN DFPT permittivity and Born charges with their ground state (10 atoms, 432 k-points, 2,880-point k-mesh for the field's response in a reduced basis): 11 min on 32 vCPUs (Intel Xeon).", "r²SCAN single point with band energies, 2 runs (10 atoms, 108 k-points): 13 s (bands at 105 k-points) and 23 s (bands at 197 k-points) on 16 vCPUs (AMD EPYC).", "r²SCAN single point with band energies, 4 runs (10 atoms, 108 k-points): from 14 s (bands at 1 k-point) to 19 s (bands at 10 k-points) on 4 vCPUs, summing to 63 s.", "Together these used 8.0 vCPU-hours."]}}